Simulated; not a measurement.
{"property": "adsorption energy", "adsorbate": "BMe3", "adsorbate_name": "trimethylborane", "adsorbate_formula": "C3H9B", "surface": "bare Ru(0001)", "series": ["Adsorption of compounds of B on bare Ru(0001), changing the ligands", "Adsorption of the compounds MMe3 on bare Ru(0001), changing the central atom M", "Adsorption of BMe3 on the close-packed faces of bare metals, changing the metal", "Adsorption of BMe3 on the metals, nitrides and oxides that meet in selective deposition, changing the surface", "Adsorption of BMe3 on Ru(0001), changing how the surface is ended"], "definition": "The energy of the slab with one adsorbate, less those of the relaxed clean slab and the free adsorbate, so that a negative one means binding. It has no zero-point, thermal or spin–orbit term.", "method": "Plane-wave PAW DFT, with a dipole correction and Gaussian smearing of 0.2 eV, extrapolated to none. r²SCAN+rVV10 relaxed the slabs at a cutoff of 570 eV with a shifted 2×2 mesh, and their energies are single points with a shifted 3×3 mesh. rev-vdW-DF2 and vdW-DF2 each relaxed the lowest structure and its references again, with no search of its own (so a looser form may be lower in it) and with the slab scaled to its own lattice, at 510 eV (570 for vdW-DF2). The free adsorbate is in a box, at Γ with 0.01 eV of smearing, relaxed from a conformer that the learned potential OrbMol chose. The DFT code's cutoffs are the middle of a smooth edge, and its single points have its search for lower electronic states. The slab's runs have no spin.", "slab": "The slab was cut from the bulk crystal, with 4 atomic layers. The lowest 2 are held at the bulk's places. Its cell has 64 Ru, and one adsorbate on one side, which is 0.99 per nm².", "search": "The learned potential PET-MAD with D3 and another learned potential proposed poses from 240 starts and 48 further moves. DFT took a few steps in 10 trials, and went on to relax 3. The search was for the whole molecule, and didn't look for its reactions, whose products may lie much lower. Starts were put in contact, so a barrier may lie between the gas and a structure here.", "known_errors": "Against 16 measured energies of NH₃ and small organic molecules on Cu, Ag, Au and Pt, r²SCAN+rVV10 failed our check. It missed them by 0.22 eV on average (31% of their mean), always binding too strongly, and changes between like cases by 0.22 eV (42%). The other methods' errors in the energies were 11% in rev-vdW-DF2, 34% in vdW-DF2 and 55% in RPBE (4 cases). None of those adsorbates had B. Against the RPA on its own structures, on Cu, Ru, Mo and TiN, r²SCAN+rVV10 bound molecules more strongly by 0.42 eV on average (44%, in 38 cases), and atoms and radicals by 0.45 eV (12%, in 17). rev-vdW-DF2 did so by 21% and 13%. In 70 random cases, two searches that were at least as thorough as this one differed by over 0.05 eV in five (by up to 1.2 eV, or about 50%), and in a sixth only one of them found a minimum with the molecule whole. So a lower structure is missed in a few per cent or more. In 25 cases, 1.3 to 2 times the area moved the energy by 0.02 eV on average (1%), and 0.19 at most. On ten metallic faces two more held layers moved CO's and O's energies by 0.06 eV on average (2%), and by 0.13 at most.", "adsorption_energy_eV": {"r²SCAN+rVV10": -1.37, "rev-vdW-DF2": -1.12, "vdW-DF2": -0.35}, "agreement": "The 3 functionals agree on the sign. They span 1.02 eV, or 74% of r²SCAN+rVV10's value.", "log10_of_the_desorption_rate_per_s": {"about": "Only an estimate, which takes the binding energy for the barrier. Its prefactor of 1e16 per second is assumed, and could be off by two or three powers of ten. Each 0.1 eV of error in the energy is about another, and r²SCAN+rVV10 mostly binds too strongly, so the true rate is probably higher, and may lie outside the range. A reaction may come first.", "150 °C": {"r²SCAN+rVV10": 0, "range_over_the_functionals": [0, 12]}, "300 °C": {"r²SCAN+rVV10": 4, "range_over_the_functionals": [4, 13]}}, "in_r²SCAN+rVV10": {"geometry": {"about": "A bond here is a distance within 0.4 Å of the sum of two covalent radii, or 0.3 Å with H.", "binding": "3 of its H are each bonded to 1 Ru of the surface; 3 of its C are each bonded to 1 Ru of the surface; its B is bonded to 3 Ru of the surface.", "bonds_to_the_surface": {"adsorbate H (which had bonds to 1 C) to surface Ru": {"ang": [1.88, 1.88, 1.88], "bond_index_ICOBI": [0.1, 0.1, 0.1]}, "adsorbate C (which had bonds to 1 B and 3 H) to surface Ru": {"ang": [2.38, 2.38, 2.38], "bond_index_ICOBI": [0.17, 0.17, 0.17]}, "adsorbate B (which had bonds to 3 C) to surface Ru": {"ang": [2.53, 2.53, 2.53], "bond_index_ICOBI": [0.21, 0.2, 0.2]}}, "height_of_its_lowest_B_over_the_outermost_Ru_ang": 2.03, "its_most_changed_bonds_free_and_adsorbed_ang": {"C–H": [[1.091, 1.162], [1.098, 1.162], [1.099, 1.162], [1.099, 1.094]], "B–C": [[1.568, 1.618], [1.567, 1.617], [1.567, 1.617]]}, "angles_free_and_adsorbed_deg": {"at its bonded B": [[119.6, 120.1, 120.3], [113.9, 113.9, 113.9]]}, "largest_move_in_the_slab_but_for_H_ang": {"Ru": 0.08}, "shortest_distance_to_its_periodic_images_ang": 6.5}, "parts_of_the_energy_eV": {"straining_the_slab": 0.18, "straining_the_adsorbate": 1.32, "between_its_periodic_images_without_the_slab": 0.0, "joining_the_two_in_those_shapes": -2.87}, "rVV10's_term_within_the_whole_eV": -0.6, "bader_charges_e": {"net_on_the_adsorbate's_atoms": -0.29, "at_its_closest_bonds_before_and_after": {"adsorbate H (which had bonds to 1 C)": [0.0, -0.02], "adsorbate C (which had bonds to 1 B and 3 H)": [-0.67, -0.7], "adsorbate B (which had bonds to 3 C)": [2.08, 1.73], "surface Ru": [-0.06, 0.06]}}, "dipole_of_the_free_adsorbate_debye": 0.04, "work_function_clean_and_covered_eV": [5.15, 4.3], "d_band_centre_of_the_clean_site_from_the_fermi_level_eV": {"Ru": -1.59}, "structure": {"about": "In Å, from the slab's nearest atom, with z along the outward normal.", "cell_ang": [[10.788, 0.0, 0.0], [-5.394, 9.343, 0.0], [0.0, 0.0, 27.0]], "adsorbate": ["B 1.37 -0.79 1.97", "C 2.79 -0.13 2.37", "H 3.51 0.45 1.66", "H 3.48 -0.85 2.81", "H 2.62 0.69 3.08", "C 0.09 0.10 2.38", "H -0.77 0.43 1.66", "H -0.54 -0.46 3.08", "H 0.38 1.05 2.81", "C 1.24 -2.35 2.37", "H 0.27 -2.59 2.80", "H 2.03 -2.61 3.09", "H 1.40 -3.26 1.67"], "nearest_atoms_of_the_slab": ["Ru 0.00 0.00 0.00", "Ru 2.75 0.00 0.00", "Ru 1.37 -2.38 0.00", "Ru 2.74 -4.71 -0.08", "Ru 4.08 2.35 -0.08", "Ru -2.70 -0.02 -0.08", "Ru -1.34 2.35 -0.08", "Ru 5.45 -0.02 -0.08", "Ru 0.01 -4.72 -0.08", "Ru -1.37 -2.38 -0.08", "Ru 4.11 -2.38 -0.08", "Ru 1.38 2.37 -0.08", "Ru 4.07 0.76 -2.12", "Ru -1.32 0.76 -2.12", "Ru 1.38 -3.91 -2.12"]}}, "as_the_other_functionals_relaxed_it": {"rev-vdW-DF2": {"lattice_longer_by_percent": 0.5, "bond_from_its_H_to_Ru_ang": 1.89}, "vdW-DF2": {"lattice_longer_by_percent": 3.6, "binding": "No atom of it is within bonding distance of the surface, and it has no ordinary hydrogen bond.", "distance_from_its_H_to_Ru_ang": 3.05}}, "orbital_levels_from_the_vacuum_eV": {"about": "An empty level within 1.2 eV of the vacuum is left out.", "r²SCAN+rVV10": {"free_adsorbate": {"highest_filled": -7.38}}}, "runs_below": "They are those on the slab with its adsorbate, and any that ran out of memory. The references' had like inputs, and are left out with their warnings. The first steps were stopped after six on purpose, which the DFT code can call a failure.", "run_times": ["relaxations with a learned potential, and not DFT (77 atoms): 19 s on one shared H100.", "search for poses with the learned potential PET-MAD-S 1.6.0 and D3 (77 atoms): 698 s on 16 vCPUs (Intel Xeon).", "r²SCAN+rVV10 first steps from several poses in the DFT code, 3 runs (77 atoms): 471 to 1,086 s each on 8 vCPUs (AMD EPYC).", "r²SCAN+rVV10 relaxation, 2 runs (77 atoms): 87 to 287 s each on 8 vCPUs (AMD EPYC).", "r²SCAN+rVV10 single point, 2 runs (77 atoms): 324 to 657 s each on 8 vCPUs (AMD EPYC).", "rev-vdW-DF2 relaxation (77 atoms): 389 s on 8 vCPUs (AMD EPYC).", "rev-vdW-DF2 single point (77 atoms): 91 s on 8 vCPUs (AMD EPYC).", "vdW-DF2 relaxation (77 atoms): 1,162 s on 8 vCPUs (Intel Xeon).", "vdW-DF2 single point (77 atoms): 97 s on 8 vCPUs (AMD EPYC)."]}